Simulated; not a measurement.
{"series": "Selective deposition: H₂ [hydrogen] on what RuO₄ [ruthenium tetroxide] leaves on each surface", "what_changes": "the surface", "about": "These values are gathered from the members' own records, and the series may have further members that aren't given here. A pair of members is compared in the methods that have both. The methods disagree on it if two put it in opposite orders, each by more than any stated margin, and it's otherwise too close to tell if one is within that margin. Signs are counted likewise. A percentage is null where the mean size is within the margin. Agreement between methods doesn't show that they're right.", "quantities": [{"quantity": "the whole molecule's adsorption energy, in eV"}, {"quantity": "the energy of the fastest reaction's top, from the reactants, in eV", "methods_and_checks": ["Plane-wave PAW DFT on slabs in the DFT code. Learned potentials proposed the structures, r²SCAN+rVV10 converged them, and any other method is a single point on those. Energies have no zero-point terms. The fastest of the searched reactions is taken for each member, by transition-state theory at 250 °C and 10 Pa, so its sort can change along the series. No rate can exceed the gas's collisions with a site. A star marks what is bound to the surface, and an amorphous face is one small patch, whose sites may not be typical. A product can fall back until its by-product leaves, or until a further step uses it up, which is assumed to take a second. An H atom that splits off an arriving molecule on a metal is assumed not to return. This method's transition states missed our check against measurements: r²SCAN+rVV10 put 18 of 19, mostly of small molecules on silicon and metals, lower against the gas than experiments do, and was off by 0.38 eV on average (76% of their mean size, or 3.7 decades in a rate at 250 °C), and rev-vdW-DF2 by 0.30 eV (59%). A second check judged r²SCAN+rVV10's mean errors by pass marks that we fixed beforehand. Its measurements are mostly of small molecules, and its desorptions mostly of weakly bound ones, near 200 K. The 55 free-energy barriers to desorption from metals were 22% off, mostly too high, which passes, but is no better than guessing one value for all (rev-vdW-DF2 was 30% off, mostly too low, and misses). Without Au and Ag r²SCAN+rVV10's error is 32%, which would miss. The 31 on bare oxides and graphite were 18% off, which passes (rev-vdW-DF2 was 29% off, and misses). The 20 prefactors of desorption were 1.5 decades off, mostly too high, which only just passes, but is no better than guessing one value for all. The 16 free-energy barriers to a first reaction on metals were 26% off, mostly too low, which misses (rev-vdW-DF2 was 26% off, mostly too low, and misses). The 14 free-energy barriers to a layer's decomposition on metals were 51% off, mostly too high, which misses, and is no better than guessing one value for all (rev-vdW-DF2 was 50% off, and misses). The worst was four times too high, in a perfect layer that left its fragments no free site, and 3 more layers gave no value. The 10 chances that a precursor reacts at a collision were 4.2 decades off, too high in 8, which misses, and is no better than guessing one value for all (rev-vdW-DF2 was 4.0 decades off, too high in 8, and misses). About half of those references are our estimates from the dose that saturates a face, whereas the calculation is for its best site. The 12 chances that H₂ or CH₄ reacts at a collision with a metal were 1.6 decades off, too high in 12, which passes (rev-vdW-DF2 was 1.0 decades off, too high in 10, and passes). The 43 full layers' densities were 27% off, which misses. On metals the outcome was right for 42 of 43 molecules that react on heating, and 18 of 27 that leave whole, which misses. Another 5 of its slowest cases hadn't ended. No rate was checked for a precursor of Mo, Ru or Hf, on a native oxide, or for any precursor on a layer. These are calculated steps on ideal slabs, and no forecast of whether or where a film grows, even where the methods agree. A rule that we built on such steps called 22 of 50 published cases of selective deposition rightly (44%), where always saying “no selectivity” gets 25."], "members": [{"member": "Si(100)-(2×1), with one H on each dimer atom", "note": "RuO(μ-O)₂* + H₂ → RuH(OH)(μ-O)₂*. Its path passes through a minimum at -1.30 eV in r²SCAN+rVV10, and its rate includes the wait there, with another state's vibrations standing in for that minimum's. At 250 °C its product mostly returns to that minimum, so that wait rests on the assumed further step, and would be shorter if that is quicker. Bonds changed as its surface was relaxed, so that may differ from its description. D3's coefficients for Ru switch near these structures, by a step of about 0.14 eV for each such atom, so HSE06-D3(BJ)'s values are less sure. The fragment is taken as given, and may form too slowly, or last too briefly, to matter. Our H-terminated Si(100) is taken to keep all its H, but a dimer's loss of H₂ costs only 2.2 eV on average in r²SCAN+rVV10. So a hot face has some bare dimers, whose reactions are left out, and can outweigh those that are given.", "r²SCAN+rVV10": 0.08, "rev-vdW-DF2": 0.15, "optB88-vdW": 0.13, "HSE06-D3(BJ)": 0.06}, {"member": "a disordered RuO₂ layer on Ru(0001), with 3.8 OH per nm² (a model of ruthenium's native oxide)", "note": "RuO₃(OH)* + H₂ → (RuO₃(OH)·H₂)*, with its H–H bond parted. Bonds changed as its surface was relaxed, so that may differ from its description. The fragment is taken as given. By r²SCAN+rVV10 at 250 °C and 10 Pa it forms at 10^4.3 s⁻¹ for each site, and falls back at 10^2.5 s⁻¹.", "r²SCAN+rVV10": 0.85, "rev-vdW-DF2": 0.89, "optB88-vdW": 0.93}, {"member": "amorphous Al₂O₃ with 7.2 OH per nm²", "note": "RuO₃(OH)* + H₂ → (RuO₃(OH)·H₂)*, with its H–H bond parted. The fragment is taken as given. By r²SCAN+rVV10 at 250 °C and 10 Pa it forms at 10^-6.8 s⁻¹ for each site, and falls back at 10^4.1 s⁻¹.", "r²SCAN+rVV10": 0.04, "rev-vdW-DF2": 0.04, "optB88-vdW": 0.04, "HSE06-D3(BJ)": 0.01}, {"member": "amorphous HfO₂ with 6.7 OH per nm²", "note": "RuO₃(OH)* + H₂ → (RuO₃(OH)·H₂)*, with its H–H bond parted. The fragment is taken as given. By r²SCAN+rVV10 at 250 °C and 10 Pa it forms at 10^-4.3 s⁻¹ for each site, and falls back at 10^9.5 s⁻¹.", "r²SCAN+rVV10": 0.12, "rev-vdW-DF2": 0.08, "optB88-vdW": 0.1, "HSE06-D3(BJ)": -0.04}, {"member": "hydroxylated monoclinic ZrO₂(-111), with 4.5 bridging OH per nm²", "note": "RuO₃(OH)* + H₂ → (RuO₃(OH)·H₂)*, with its H–H bond parted. The fragment is taken as given. By r²SCAN+rVV10 at 250 °C and 10 Pa it forms at 10^3.8 s⁻¹ for each site, and falls back at 10^6.0 s⁻¹.", "r²SCAN+rVV10": 0.06, "rev-vdW-DF2": 0.06, "optB88-vdW": 0.08, "HSE06-D3(BJ)": 0.01}, {"member": "methylated amorphous SiO₂ (a model of SiOCH), with 2.8 Si–CH₃ and 1.4 OH per nm²", "note": "RuO₂(OH)(μ-O)* + H₂ → RuHO(OH)₂(μ-O)*. D3's coefficients for Ru switch near these structures, by a step of about 0.08 eV for each such atom, so HSE06-D3(BJ)'s values are less sure. The fragment is taken as given. By r²SCAN+rVV10 at 250 °C and 10 Pa it forms at 10^-7.2 s⁻¹ for each site, and falls back at 10^-6.3 s⁻¹.", "r²SCAN+rVV10": 1.03, "rev-vdW-DF2": 1.08, "optB88-vdW": 1.12, "HSE06-D3(BJ)": 1.15, "ωB97M-V": 1.23}]}, {"quantity": "the fastest reaction's barrier from the bound molecule, in eV", "methods_and_checks": ["Plane-wave PAW DFT on slabs in the DFT code. Learned potentials proposed the structures, r²SCAN+rVV10 converged them, and any other method is a single point on those. Energies have no zero-point terms. The fastest of the searched reactions is taken for each member, by transition-state theory at 250 °C and 10 Pa, so its sort can change along the series. No rate can exceed the gas's collisions with a site. A star marks what is bound to the surface, and an amorphous face is one small patch, whose sites may not be typical. A product can fall back until its by-product leaves, or until a further step uses it up, which is assumed to take a second. An H atom that splits off an arriving molecule on a metal is assumed not to return. This method's transition states missed our check against measurements: r²SCAN+rVV10 put 18 of 19, mostly of small molecules on silicon and metals, lower against the gas than experiments do, and was off by 0.38 eV on average (76% of their mean size, or 3.7 decades in a rate at 250 °C), and rev-vdW-DF2 by 0.30 eV (59%). A second check judged r²SCAN+rVV10's mean errors by pass marks that we fixed beforehand. Its measurements are mostly of small molecules, and its desorptions mostly of weakly bound ones, near 200 K. The 55 free-energy barriers to desorption from metals were 22% off, mostly too high, which passes, but is no better than guessing one value for all (rev-vdW-DF2 was 30% off, mostly too low, and misses). Without Au and Ag r²SCAN+rVV10's error is 32%, which would miss. The 31 on bare oxides and graphite were 18% off, which passes (rev-vdW-DF2 was 29% off, and misses). The 20 prefactors of desorption were 1.5 decades off, mostly too high, which only just passes, but is no better than guessing one value for all. The 16 free-energy barriers to a first reaction on metals were 26% off, mostly too low, which misses (rev-vdW-DF2 was 26% off, mostly too low, and misses). The 14 free-energy barriers to a layer's decomposition on metals were 51% off, mostly too high, which misses, and is no better than guessing one value for all (rev-vdW-DF2 was 50% off, and misses). The worst was four times too high, in a perfect layer that left its fragments no free site, and 3 more layers gave no value. The 10 chances that a precursor reacts at a collision were 4.2 decades off, too high in 8, which misses, and is no better than guessing one value for all (rev-vdW-DF2 was 4.0 decades off, too high in 8, and misses). About half of those references are our estimates from the dose that saturates a face, whereas the calculation is for its best site. The 12 chances that H₂ or CH₄ reacts at a collision with a metal were 1.6 decades off, too high in 12, which passes (rev-vdW-DF2 was 1.0 decades off, too high in 10, and passes). The 43 full layers' densities were 27% off, which misses. On metals the outcome was right for 42 of 43 molecules that react on heating, and 18 of 27 that leave whole, which misses. Another 5 of its slowest cases hadn't ended. No rate was checked for a precursor of Mo, Ru or Hf, on a native oxide, or for any precursor on a layer. These are calculated steps on ideal slabs, and no forecast of whether or where a film grows, even where the methods agree. A rule that we built on such steps called 22 of 50 published cases of selective deposition rightly (44%), where always saying “no selectivity” gets 25."], "members": [{"member": "Si(100)-(2×1), with one H on each dimer atom", "note": "RuO(μ-O)₂* + H₂ → RuH(OH)(μ-O)₂*. Its path passes through a minimum at -1.30 eV in r²SCAN+rVV10, and its rate includes the wait there, with another state's vibrations standing in for that minimum's. At 250 °C its product mostly returns to that minimum, so that wait rests on the assumed further step, and would be shorter if that is quicker. Bonds changed as its surface was relaxed, so that may differ from its description. D3's coefficients for Ru switch near these structures, by a step of about 0.14 eV for each such atom, so HSE06-D3(BJ)'s values are less sure. The fragment is taken as given, and may form too slowly, or last too briefly, to matter. Our H-terminated Si(100) is taken to keep all its H, but a dimer's loss of H₂ costs only 2.2 eV on average in r²SCAN+rVV10. So a hot face has some bare dimers, whose reactions are left out, and can outweigh those that are given.", "r²SCAN+rVV10": 0.15, "rev-vdW-DF2": 0.22, "optB88-vdW": 0.22, "HSE06-D3(BJ)": 0.16}, {"member": "a disordered RuO₂ layer on Ru(0001), with 3.8 OH per nm² (a model of ruthenium's native oxide)", "note": "RuO₃(OH)* + H₂ → (RuO₃(OH)·H₂)*, with its H–H bond parted. Bonds changed as its surface was relaxed, so that may differ from its description. The fragment is taken as given. By r²SCAN+rVV10 at 250 °C and 10 Pa it forms at 10^4.3 s⁻¹ for each site, and falls back at 10^2.5 s⁻¹.", "r²SCAN+rVV10": 0.99, "rev-vdW-DF2": 0.87, "optB88-vdW": 0.92}, {"member": "amorphous Al₂O₃ with 7.2 OH per nm²", "note": "RuO₃(OH)* + H₂ → (RuO₃(OH)·H₂)*, with its H–H bond parted. The fragment is taken as given. By r²SCAN+rVV10 at 250 °C and 10 Pa it forms at 10^-6.8 s⁻¹ for each site, and falls back at 10^4.1 s⁻¹.", "r²SCAN+rVV10": 0.15, "rev-vdW-DF2": 0.15, "optB88-vdW": 0.18, "HSE06-D3(BJ)": 0.14}, {"member": "amorphous HfO₂ with 6.7 OH per nm²", "note": "RuO₃(OH)* + H₂ → (RuO₃(OH)·H₂)*, with its H–H bond parted. The fragment is taken as given. By r²SCAN+rVV10 at 250 °C and 10 Pa it forms at 10^-4.3 s⁻¹ for each site, and falls back at 10^9.5 s⁻¹.", "r²SCAN+rVV10": 0.25, "rev-vdW-DF2": 0.19, "optB88-vdW": 0.25, "HSE06-D3(BJ)": 0.11}, {"member": "hydroxylated monoclinic ZrO₂(-111), with 4.5 bridging OH per nm²", "note": "RuO₃(OH)* + H₂ → (RuO₃(OH)·H₂)*, with its H–H bond parted. The fragment is taken as given. By r²SCAN+rVV10 at 250 °C and 10 Pa it forms at 10^3.8 s⁻¹ for each site, and falls back at 10^6.0 s⁻¹.", "r²SCAN+rVV10": 0.17, "rev-vdW-DF2": 0.12, "optB88-vdW": 0.17, "HSE06-D3(BJ)": 0.12}, {"member": "methylated amorphous SiO₂ (a model of SiOCH), with 2.8 Si–CH₃ and 1.4 OH per nm²", "note": "RuO₂(OH)(μ-O)* + H₂ → RuHO(OH)₂(μ-O)*. D3's coefficients for Ru switch near these structures, by a step of about 0.08 eV for each such atom, so HSE06-D3(BJ)'s values are less sure. The fragment is taken as given. By r²SCAN+rVV10 at 250 °C and 10 Pa it forms at 10^-7.2 s⁻¹ for each site, and falls back at 10^-6.3 s⁻¹.", "r²SCAN+rVV10": 1.11, "rev-vdW-DF2": 1.13, "optB88-vdW": 1.21, "HSE06-D3(BJ)": 1.24, "ωB97M-V": 1.31}]}, {"quantity": "the fastest reaction's effective free-energy barrier G at 250 °C and 10 Pa, in eV, such that its rate for a site is (kT/h) exp(−G/kT)", "methods_and_checks": ["Plane-wave PAW DFT on slabs in the DFT code. Learned potentials proposed the structures, r²SCAN+rVV10 converged them, and any other method is a single point on those. Energies have no zero-point terms. The fastest of the searched reactions is taken for each member, by transition-state theory at 250 °C and 10 Pa, so its sort can change along the series. No rate can exceed the gas's collisions with a site. A star marks what is bound to the surface, and an amorphous face is one small patch, whose sites may not be typical. A product can fall back until its by-product leaves, or until a further step uses it up, which is assumed to take a second. An H atom that splits off an arriving molecule on a metal is assumed not to return. This method's transition states missed our check against measurements: r²SCAN+rVV10 put 18 of 19, mostly of small molecules on silicon and metals, lower against the gas than experiments do, and was off by 0.38 eV on average (76% of their mean size, or 3.7 decades in a rate at 250 °C), and rev-vdW-DF2 by 0.30 eV (59%). A second check judged r²SCAN+rVV10's mean errors by pass marks that we fixed beforehand. Its measurements are mostly of small molecules, and its desorptions mostly of weakly bound ones, near 200 K. The 55 free-energy barriers to desorption from metals were 22% off, mostly too high, which passes, but is no better than guessing one value for all (rev-vdW-DF2 was 30% off, mostly too low, and misses). Without Au and Ag r²SCAN+rVV10's error is 32%, which would miss. The 31 on bare oxides and graphite were 18% off, which passes (rev-vdW-DF2 was 29% off, and misses). The 20 prefactors of desorption were 1.5 decades off, mostly too high, which only just passes, but is no better than guessing one value for all. The 16 free-energy barriers to a first reaction on metals were 26% off, mostly too low, which misses (rev-vdW-DF2 was 26% off, mostly too low, and misses). The 14 free-energy barriers to a layer's decomposition on metals were 51% off, mostly too high, which misses, and is no better than guessing one value for all (rev-vdW-DF2 was 50% off, and misses). The worst was four times too high, in a perfect layer that left its fragments no free site, and 3 more layers gave no value. The 10 chances that a precursor reacts at a collision were 4.2 decades off, too high in 8, which misses, and is no better than guessing one value for all (rev-vdW-DF2 was 4.0 decades off, too high in 8, and misses). About half of those references are our estimates from the dose that saturates a face, whereas the calculation is for its best site. The 12 chances that H₂ or CH₄ reacts at a collision with a metal were 1.6 decades off, too high in 12, which passes (rev-vdW-DF2 was 1.0 decades off, too high in 10, and passes). The 43 full layers' densities were 27% off, which misses. On metals the outcome was right for 42 of 43 molecules that react on heating, and 18 of 27 that leave whole, which misses. Another 5 of its slowest cases hadn't ended. No rate was checked for a precursor of Mo, Ru or Hf, on a native oxide, or for any precursor on a layer. These are calculated steps on ideal slabs, and no forecast of whether or where a film grows, even where the methods agree. A rule that we built on such steps called 22 of 50 published cases of selective deposition rightly (44%), where always saying “no selectivity” gets 25."], "members": [{"member": "Si(100)-(2×1), with one H on each dimer atom", "note": "RuO(μ-O)₂* + H₂ → RuH(OH)(μ-O)₂*. Its path passes through a minimum at -1.30 eV in r²SCAN+rVV10, and its rate includes the wait there, with another state's vibrations standing in for that minimum's. At 250 °C its product mostly returns to that minimum, so that wait rests on the assumed further step, and would be shorter if that is quicker. Bonds changed as its surface was relaxed, so that may differ from its description. No value is given, since a reaction is crossed far faster than any lasts, so that the rate would rest on what happens next. D3's coefficients for Ru switch near these structures, by a step of about 0.14 eV for each such atom, so HSE06-D3(BJ)'s values are less sure. The fragment is taken as given, and may form too slowly, or last too briefly, to matter. Our H-terminated Si(100) is taken to keep all its H, but a dimer's loss of H₂ costs only 2.2 eV on average in r²SCAN+rVV10. So a hot face has some bare dimers, whose reactions are left out, and can outweigh those that are given."}, {"member": "a disordered RuO₂ layer on Ru(0001), with 3.8 OH per nm² (a model of ruthenium's native oxide)", "note": "RuO₃(OH)* + H₂ → (RuO₃(OH)·H₂)*, with its H–H bond parted. Bonds changed as its surface was relaxed, so that may differ from its description. In r²SCAN+rVV10 that rate is 10^-5.8 s⁻¹. The fragment is taken as given. By r²SCAN+rVV10 at 250 °C and 10 Pa it forms at 10^4.3 s⁻¹ for each site, and falls back at 10^2.5 s⁻¹.", "r²SCAN+rVV10": 1.96, "rev-vdW-DF2": 2.0, "optB88-vdW": 2.04}, {"member": "amorphous Al₂O₃ with 7.2 OH per nm²", "note": "RuO₃(OH)* + H₂ → (RuO₃(OH)·H₂)*, with its H–H bond parted. In r²SCAN+rVV10 that rate is 10^2.2 s⁻¹. The fragment is taken as given. By r²SCAN+rVV10 at 250 °C and 10 Pa it forms at 10^-6.8 s⁻¹ for each site, and falls back at 10^4.1 s⁻¹.", "r²SCAN+rVV10": 1.13, "rev-vdW-DF2": 1.13, "optB88-vdW": 1.14}, {"member": "amorphous HfO₂ with 6.7 OH per nm²", "note": "RuO₃(OH)* + H₂ → (RuO₃(OH)·H₂)*, with its H–H bond parted. In r²SCAN+rVV10 that rate is 10^1.4 s⁻¹. The fragment is taken as given. By r²SCAN+rVV10 at 250 °C and 10 Pa it forms at 10^-4.3 s⁻¹ for each site, and falls back at 10^9.5 s⁻¹.", "r²SCAN+rVV10": 1.2, "rev-vdW-DF2": 1.16, "optB88-vdW": 1.19, "HSE06-D3(BJ)": 1.04}, {"member": "hydroxylated monoclinic ZrO₂(-111), with 4.5 bridging OH per nm²", "note": "RuO₃(OH)* + H₂ → (RuO₃(OH)·H₂)*, with its H–H bond parted. In r²SCAN+rVV10 that rate is 10^1.7 s⁻¹. The fragment is taken as given. By r²SCAN+rVV10 at 250 °C and 10 Pa it forms at 10^3.8 s⁻¹ for each site, and falls back at 10^6.0 s⁻¹.", "r²SCAN+rVV10": 1.18, "rev-vdW-DF2": 1.17, "optB88-vdW": 1.19, "HSE06-D3(BJ)": 1.13}, {"member": "methylated amorphous SiO₂ (a model of SiOCH), with 2.8 Si–CH₃ and 1.4 OH per nm²", "note": "RuO₂(OH)(μ-O)* + H₂ → RuHO(OH)₂(μ-O)*. In r²SCAN+rVV10 that rate is 10^-7.9 s⁻¹. D3's coefficients for Ru switch near these structures, by a step of about 0.08 eV for each such atom, so HSE06-D3(BJ)'s values are less sure. The fragment is taken as given. By r²SCAN+rVV10 at 250 °C and 10 Pa it forms at 10^-7.2 s⁻¹ for each site, and falls back at 10^-6.3 s⁻¹.", "r²SCAN+rVV10": 2.17, "rev-vdW-DF2": 2.22, "optB88-vdW": 2.27, "HSE06-D3(BJ)": 2.29, "ωB97M-V": 2.37}]}]}